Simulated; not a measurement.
{"formula": "Sc2CrAuC", "space_group": "P4/mmm", "property": "optical response and colour of a metal", "method": {"name": "r²SCAN", "program": "dft", "known_error": "In our tests on 21 metals, its reflectance near 633 nm missed the measured one by 4 percentage points in the median, but by 19 to 28 in copper, TiN and AuAl₂, and in an earlier test by 38 in VN."}, "notes": ["The spectrum is that of independent particles, without local fields or spin–orbit coupling. The free electrons' damping isn't calculated, but taken as 0.1 eV. The transitions between bands are smeared by 0.1 eV, and their lifetimes, which would smooth peaks and dips, are left out.", "A reflectance is a flat surface's at normal incidence, and the colour is that of its mirror reflection in daylight. They and ε are means over polarisations. The film is free-standing and has that mean ε, and the sunlight is AM1.5G. The sphere is far smaller than the wavelength, and a value for a range is a mean over photon energy.", "r²SCAN puts the filled d bands of Au too high, so any transitions from them begin too low, in a true metal by some tenths of an eV. These are the figures of the magnetic order that is given, and can change much with that order. The plasma energy and colour can be far off if the moments are false.", "The lowest plasmon is taken as the first energy at which ε₁ rises through zero with an ε₂ under 2, or under 5 if that zero is sharp. The strongest peak of energy loss can lie far higher. Over 8 eV ε₁ often grazes zero, so the plasmon can be many eV wide, and another zero could have counted. Its energy hasn't been tested against measurement.", "The remaining notes are on the crystal's structure and ground state.", "r²SCAN puts the magnetic metals Cr, Fe and Co too low in energy beside many of their compounds, so one that has been made can seem unstable, most of all where that element is among its competing phases.", "r²SCAN can give a metal moments that are too large, or that the real one lacks, and can choose the wrong order."], "values": {"unscreened_plasma_energy_of_free_electrons_eV": 3.69, "least_unscreened_plasma_energy_over_polarisations_eV": 3.14, "polarisation_of_plasmon_and_onset": "along c", "lowest_plasmon_eV": 13.73, "interband_onset_eV": null, "reflectance_percent": {"450 nm": 39, "550 nm": 42, "633 nm": 45, "650 nm": 46}, "permittivity_at_633_nm": {"ε1": 1.5, "ε2": 14}, "interband_ε2": {"0.5 eV": 36, "0.75 eV": 25, "1 eV": 20, "1.25 eV": 15, "1.5 eV": 14, "2 eV": 13, "3 eV": 10, "5 eV": 9.1}, "colour_CIELAB": {"L*": 71, "a*": -1, "b*": 3, "C*": 4}, "sunlight_absorbed_by_an_opaque_piece_percent": 51, "daylight_through_a_10_nm_film_percent": 34, "width_of_hyperbolic_range_eV": 0.0, "absorption_of_a_small_sphere_in_water_um2_per_um3": {"400 to 700 nm": 18, "700 to 1350 nm": 7.4}, "mean_interband_ε2_from_800_to_2500_nm": 21}, "structure": {"cell": {"a": 4.574, "c": 3.855}, "sites": [["Sc", "2e", 0, 0.5, 0.5], ["Cr", "1a", 0, 0, 0], ["Au", "1c", 0.5, 0.5, 0], ["C", "1b", 0, 0, 0.5]], "relaxed_in": "r²SCAN", "starting_structure": "a calculated one from the Alexandria database"}, "ground_state": {"method": "r²SCAN", "program": "dft", "energy_above_hull_meV_per_atom": 21, "magnetic_order": "ferromagnetic"}, "notes_on_the_results": {"notes": ["The free electrons' plasma energy is 3.69 eV (3.1 across c and 4.6 along c). The plasmon is given for light polarised along c, where the crystal conducts best. That polarisation's ε₁ first rises through zero at 1.79 eV, but with an ε₂ of 11 that is too damped to count as a plasmon. The lowest zero that is sharp, or has little loss, is the plasmon at 13.73 eV.", "For light polarised along c, the ε₂ of the transitions between bands is already over 1 at 0.3 eV, the lowest energy that is looked at, so no onset is given. A clear window, in which it stays under 1 just above the plasmon, is looked for only where the plasmon lies under 5 eV.", "At 633 nm, depending on the polarisation, it reflects 48% across c and 39% along c, a contrast of 9 points.", "The absorption of a small sphere of it in water has no strong, clear peak between 0.5 and 5 eV, but rises to 47 μm² per μm³ by 5 eV. The sphere's plasmon needs ε₁ near −3.5 and a small ε₂.", "From 0.75 eV to 1.79 eV, ε₁ is negative for one polarisation and positive for another, and that is the widest of several such stretches. But to count as hyperbolic it has to be larger in size than ε₂ in both, and no such range is 0.05 eV wide. Within that stretch it comes nearest at 1.50 eV, where ε is 6.3 + 16i across c and −4.6 + 12i along c."]}, "run_times": {"this_property": ["r²SCAN single point with independent-particle optics (5 atoms, 1,134 k-points, 567-point k-mesh for the optics, 73 bands, k·p interpolation between the k-points, spin-polarised): 2.1 min on 4 vCPUs (Intel Xeon)."]}}